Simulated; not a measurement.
{"formula": "Pb2ThF8", "space_group": "C2/m", "property": "Bader charges", "method": {"name": "r²SCAN+rVV10, with Bader's analysis of the density", "program": "our DFT code", "known_error": "In our tests on over 100 crystals, our DFT code's and VASP's mean charges of an element differed by 0.01 e in the median, and by about 0.3 e at most, in perchlorates, where our DFT code's match a calculation with all the electrons."}, "notes": ["A Bader charge is not an oxidation state: in a salt it's usually smaller, and in an alloy it also counts how the atoms share the space.", "Our own script averages the atoms' charges, and gives any maximum of the density on a bond between two like atoms of a non-metal or metalloid to those atoms.", "The values leave out spin–orbit coupling.", "The remaining notes are on the crystal's structure and ground state.", "Without spin–orbit coupling, the gap in r²SCAN+rVV10 of a halide of Tl or Pb is typically about 10% too narrow.", "With spin–orbit coupling a gap in r²SCAN+rVV10 is usually too narrow, so it needn't be nearer the real one than the gap without."], "caution": "The crystal's structure or ground state is in some doubt; see the notes after the results.", "structure": {"cell": {"a": 14.52, "b": 4.099, "c": 5.787, "beta": 111.51}, "sites": [["Pb", "4i", 0.3162, 0, 0.3239], ["Th", "2a", 0, 0, 0], ["F", "4i", 0.0967, 0, 0.4104], ["F", "4i", 0.1501, 0, 0.9509], ["F", "4i", 0.2914, 0, 0.7032], ["F", "4i", 0.4823, 0, 0.1962]], "relaxed_in": "r²SCAN+rVV10", "starting_structure": "a calculated one from the Alexandria database"}, "values": {"mean_charges_e": {"Pb": 1.64, "Th": 3.04, "F": -0.79}, "mean_basin_volumes_Å3": {"Pb": 19.4, "Th": 16.8, "F": 13.1}}, "ground_state": {"method": "r²SCAN+rVV10", "program": "our DFT code", "energy_above_hull_meV_per_atom": 38, "magnetic_order": "none"}, "notes_on_the_results": {"notes": ["The remaining notes are on the crystal's structure and ground state.", "The crystal lies 38 meV per atom above another structure of this formula, one from our own calculations in space group P-1."]}, "run_times": {"this_property": ["Our DFT code, r²SCAN+rVV10 single point with Bader charges (11 atoms, 243 k-points): 13 s on 16 vCPUs (Intel Xeon)."]}}